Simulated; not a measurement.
{"formula": "BaBiO3", "space_group": "C2/m", "property": "relaxed structure and formation energy", "method": {"name": "r²SCAN", "program": "dft", "known_error": "On oxides and halides in our tests, it missed measured formation enthalpies by 0.07 eV per atom and volumes by 1% on average. Its competing phases and elements may have used one too. Put on one zero, their energies agreed within 0.13 meV per atom in nine of ten, but about one magnetic run in fifty ended in another state."}, "notes": ["A learned potential took the relaxation's first steps, and DFT finished it. No distortion of lower symmetry was looked for, except any that an order of spins or orbitals brings, so the crystal may be unstable against one.", "The values with spin–orbit coupling rest on a further run, with no atom moved. All the others leave it out. In our tests on four compounds of Pb, formation energies lay 0.12 eV per atom below measured enthalpies on average without the coupling, and 0.03 below with it.", "The hull is built from a list of measured and predicted phases of these elements, in the same method. Most of those were relaxed by a learned potential and then loosely by DFT, which in a few left the potential's cell as it was.", "Without spin–orbit coupling, which lowers free atoms of Tl, Pb, Bi and Po, the cohesive energy is too high.", "A label such as Bi1 counts that element's sites, in the structure's order.", "The formation energy is relative to bcc Ba, rhombohedral Bi and O₂ molecules."], "caution": "Some of these results are doubtful; see the notes after them.", "structure": {"cell": {"a": 10.641, "b": 6.15, "c": 6.207, "beta": 125.33}, "sites": [["Ba", "4i", 0.2489, 0, 0.7425], ["Bi", "2a", 0, 0, 0], ["Bi", "2d", 0, 0.5, 0.5], ["O", "4i", 0.2606, 0, 0.1886], ["O", "8j", 0.0396, 0.2577, 0.3011]], "relaxed_in": "r²SCAN", "before_relaxation": {"source": "a measured one from the Crystallography Open Database", "space_group": "C2/m", "cell": {"a": 10.621, "b": 6.132, "c": 6.185, "beta": 125.39}, "sites": [["Ba", "4i", 0.249, 0, 0.7456], ["Bi", "2a", 0, 0, 0], ["Bi", "2d", 0, 0.5, 0.5], ["O", "4i", 0.2611, 0, 0.1947], ["O", "8j", 0.0355, 0.258, 0.2978]]}}, "values": {"formation_energy_eV_per_atom": -1.995, "energy_above_hull_meV_per_atom": 0, "cohesive_energy_eV_per_atom": 4.56, "band_gap_eV": 0.29, "gap_is_direct": false, "least_direct_gap_eV": 1.27, "density_g_per_cm3": 7.9, "volume_Å3_per_atom": 16.57, "magnetic_order": "none", "formation_energy_with_spin_orbit_eV_per_atom": -1.897, "band_gap_with_spin_orbit_eV": 0.22, "least_direct_gap_with_spin_orbit_eV": 1.22, "dimensions_of_bonding": 3, "is_polar": false, "nearest_neighbours_Å": {"Bi–O": 2.13, "Ba–O": 2.7}, "neighbours": {"Ba": "11 O at 2.70 to 3.38 Å [1 more O at 3.51 Å]", "Bi1": "6 O at 2.30 Å [BiO₆ octahedron]", "Bi2": "6 O at 2.13 Å [BiO₆ octahedron]", "O1": "2 Bi at 2.13 and 2.30 Å (157° apart) and 3 Ba (1 at 2.70 and 2 at 3.11 Å)", "O2": "2 Bi at 2.13 and 2.30 Å (162° apart) and 4 Ba (2 at 2.81 to 2.84 and 2 at 3.32 to 3.38 Å)"}, "shortest_distances_of_other_pairs_Å": {"Ba–Bi": 3.75}, "lowest_mixture_of_other_formulas": [{"formula": "Ba13Bi11O36", "space_group": "P-1", "share_of_atoms": 0.923, "formation_energy_eV_per_atom": -2.031, "structure_is_from": "the Materials Project"}, {"formula": "Bi2O3", "space_group": "P2_1/c", "share_of_atoms": 0.077, "formation_energy_eV_per_atom": -1.284, "structure_is_from": "the Materials Project"}], "energy_above_that_mixture_meV_per_atom": -21}, "measured": ["Measured at an unlisted temperature: a = 10.621 Å, b = 6.132 Å, c = 6.185 Å and β = 125.39° (Kennedy et al., Acta Crystallographica B, 2006; COD 2100570). The relaxed volume is 0.9% larger. In the measured cell, the relaxed fractional coordinates put every atom within 0.04 Å of its measured place.", "The measured thermal conductivity of the lattice is about 1.6 W/(m K), at 300 K, by steady-state heat flow, on a single crystal (Henriques et al., Advanced Science, 2025).", "Measured on BaBiO3 (orthorhombic): density 7.88 g/cm³.", "Measured: volume 16.35 Å³/atom (diffraction)."], "notes_on_the_results": {"notes": ["With a gap as narrow as this crystal's, r²SCAN can put the wrong valley lowest, as it does in Ge.", "Through its 11 O, Ba shares faces with 4 Ba and 6 Bi, edges with 2 Ba and 2 Bi, and corners with 10 Ba. Through its 6 O, each Bi shares faces with 6 Ba, edges with 2 Ba, and corners with 6 Bi (Bi–O–Bi 157 to 162°).", "Another structure of this formula, a measured one (COD 2100569) in space group P2_1/c, is level with the crystal, and has nearly the same volume.", "The relaxed crystal is itself among the listed phases, one from the Materials Project, and the Materials Project or the COD lists a sample in its space group.", "No moments survive from a start with parallel spins.", "The band gap is indirect, from a point near k = (0.02, 0.49, −0.5) to the zone-boundary point k = (0, 0, 0.5). The least direct gap lies at a point near k = (0, 0.16, 0.5). Here k is in the reciprocal axes of the conventional cell.", "In r²SCAN, a gap as narrow as this crystal's is often half the real one, or less."]}, "run_times": {"relaxation_and_ground_state": ["r²SCAN single point, 2 runs (10 atoms): 15 s (4×4×4 k-mesh) and 31 s (60 k-points, spin-polarised) on 4 vCPUs (Intel Xeon).", "r²SCAN relaxation, 2 runs (10 atoms): 5 s (6×6×6 k-mesh, 2 steps) and 6 s (5×5×5 k-mesh, 8 steps) on 16 vCPUs (AMD EPYC).", "r²SCAN single point with band energies (10 atoms, 5×5×5 k-mesh, bands at 240 k-points): 7 s on 16 vCPUs (AMD EPYC).", "r²SCAN single point with band energies, 2 runs (10 atoms, 5×5×5 k-mesh): 7 s (bands at 30 k-points) and 39 s (bands at 83 k-points) on 4 vCPUs.", "r²SCAN+SOC single point with band energies (10 atoms, 4×4×4 k-mesh, bands at 12 k-points): 6 s on 16 vCPUs (AMD EPYC).", "Together these used 13 vCPU-minutes."]}}